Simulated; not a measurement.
{"formula": "Ti6SnBi", "space_group": "Pm-3", "property": "magnetic moments under pressure", "method": {"name": "r²SCAN, from cells of slightly less and more volume with the shape and atoms relaxed, at 0 K", "program": "dft", "known_error": "In our tests of r²SCAN on three strongly magnetic metals, the net moment's fall with pressure was within 12% of the measured one in two of them, but three times too small in YFe₂, and in 29 crystals whose d ln m/d ln V was 1 or more, another meta-GGA found no magnetic order in half, and typically differed by a factor of two in the rest."}, "notes": ["The values leave out spin–orbit coupling.", "The remaining notes are on the crystal's structure and ground state.", "r²SCAN can give a metal moments that are too large, or that the real one lacks, and can choose the wrong order."], "structure": {"cell": {"a": 5.292}, "sites": [["Ti", "6f", 0.2454, 0, 0.5], ["Sn", "1a", 0, 0, 0], ["Bi", "1b", 0.5, 0.5, 0.5]], "relaxed_in": "r²SCAN", "starting_structure": "a calculated one from the Open Quantum Materials Database"}, "values": {"log_moment_slope_with_log_volume": 1.16, "hydrostatic_bulk_modulus_GPa": 111}, "ground_state": {"method": "r²SCAN", "program": "dft", "energy_above_hull_meV_per_atom": 3, "magnetic_order": "ferromagnetic"}, "notes_on_the_results": {"notes": ["With 2% less and more volume (steps of 0.02 in ln V), and the shape and atoms relaxed, in the same magnetic order, the pressure changes by +2.30 and −2.14 GPa, which is a bulk modulus of 111 GPa.", "The integral of the spin density's size, which is 0.80 μB per atom, changes by −2.64% when squeezed and by +2.00% when stretched, so d ln m/d ln V is 1.16. The net moment changes by −0.158 and +0.118 μB per formula unit."]}, "run_times": {"this_property": ["r²SCAN relaxation in a fixed cell, 3 runs (8 atoms, 686 k-points, spin-polarised, 3 steps): 13 to 15 s each on 16 vCPUs (AMD EPYC), summing to 42 s."]}}